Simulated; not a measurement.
{"formula": "Ba2Au4GeSb3", "space_group": "P-4m2", "property": "Mössbauer parameters", "of": {"nucleus": "197Au"}, "method": {"name": "r²SCAN+rVV10", "program": "dft", "known_error": "Those of linear gold(I) were 11 to 38% too small, and those of square-planar gold(III) up to 1.9 mm/s off, most of all where the measured one is near zero."}, "notes": ["Spin–orbit coupling is left out, which can move the gradients at and beside Au and Sb. In our tests it moved some heavy elements' by next to nothing, and Bi's in Bi₂Se₃ by over half.", "Where the asymmetry is near 1, the signs and Vzz's axis say little.", "The line was fitted to shifts from −1.47 to +2.45 mm/s, so one outside that range may be further off."], "caution": "Some of these results are doubtful; see the notes after them.", "structure": {"cell": {"a": 4.829, "c": 10.867}, "sites": [["Ba", "2g", 0, 0.5, 0.248], ["Au", "1a", 0, 0, 0], ["Au", "1b", 0.5, 0.5, 0], ["Au", "2g", 0, 0.5, 0.6181], ["Ge", "1c", 0.5, 0.5, 0.5], ["Sb", "1d", 0, 0, 0.5], ["Sb", "2g", 0, 0.5, 0.8694]], "relaxed_in": "r²SCAN+rVV10", "starting_structure": "a calculated one from the Alexandria database"}, "values": {"sites": {"Au1": {"isomer_shift_mm_per_s": null, "quadrupole_splitting_mm_per_s": -0.69, "Vzz_1e21_V_per_m2": -6.46, "asymmetry": 0, "Vzz_axis": "along c"}, "Au2": {"isomer_shift_mm_per_s": null, "quadrupole_splitting_mm_per_s": -0.57, "Vzz_1e21_V_per_m2": -5.42, "asymmetry": 0, "Vzz_axis": "along c"}, "Au3": {"isomer_shift_mm_per_s": null, "quadrupole_splitting_mm_per_s": -0.48, "Vzz_1e21_V_per_m2": -4.01, "asymmetry": 0.9, "Vzz_axis": "along c (towards a neighbouring Sb)"}}}, "ground_state": {"method": "r²SCAN+rVV10", "program": "dft", "energy_above_hull_meV_per_atom": 15, "magnetic_order": "none"}, "notes_on_the_results": {"notes": ["The parameters are for atoms at rest. Velocities are for the γ ray of 77.3 keV. The splitting has the sign of eQVzz, for the ground level's tabulated quadrupole moment Q of +547 mb (Stone, IAEA, INDC(NDS)-0833, 2021). A site's number counts its element's sites in the structure's order.", "At Au1 the isomer shift comes out as +1.74 mm/s.", "At Au2 the isomer shift comes out as +1.82 mm/s.", "At Au2, a coarser mesh of k-points changes the quadrupole splitting by 0.03 mm/s.", "At Au3 the isomer shift comes out as +2.78 mm/s.", "At Au3, a coarser mesh of k-points changes the quadrupole splitting by 0.05 mm/s.", "By Löwdin's projections in the DFT code, Au1's d orbitals hold 9.69 electrons, and dxy + dx²−y² − (dxz + dyz)/2 − dz² is +0.01, with z along the axis of Vzz; Au2's d orbitals hold 9.69 electrons, and dxy + dx²−y² − (dxz + dyz)/2 − dz² is +0.01, with z along the axis of Vzz; Au3's d orbitals hold 9.59 electrons, and dxy + dx²−y² − (dxz + dyz)/2 − dz² is −0.02, with z along the axis of Vzz. These counts move charge from anions to cations, so they compare only between sites with like neighbours, and to about 0.03 electron. A positive imbalance makes Vzz more positive, but uneven p orbitals, which aren't counted, often outweigh it.", "The isomer shift is against a source in Pt, from the density at the nucleus by a straight line that is fitted to the measured shifts of 12 sites. It misses those by nearly a fifth of their range, so the shift isn't given as a value."]}, "run_times": {"this_property": ["r²SCAN+rVV10 single point with electric field gradients (10 atoms, 1,568 k-points): 3.6 min on 4 vCPUs (Intel Xeon).", "r²SCAN+rVV10 single point with electric field gradients on a coarser k-mesh as a check (10 atoms, 726 k-points): 96 s on 4 vCPUs (Intel Xeon).", "r²SCAN+rVV10 single point (10 atoms, 384 k-points): 52 s on 4 vCPUs (AMD EPYC).", "Together these used 24 vCPU-minutes."]}}